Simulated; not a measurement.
{"formula": "CuGaAlO4", "space_group": "P4_122", "property": "lattice thermal conductivity", "of": {"temperature_K": 600}, "method": {"name": "the phonons' Boltzmann equation with three-phonon, four-phonon and isotope scattering but none by spins, and wave-like tunnelling between branches, on forces from r²SCAN", "program": "The DFT code, phono3py 4.13 and FourPhonon 1.3, with our own scripts for the force constants", "known_error": "In our test of r²SCAN near 300 K on 44 crystals that are bonded in three dimensions, it lay typically 13% above single crystals' measured values and 50% above polycrystals', and one in ten was off by a factor of 2. None of those was a metal or a magnet, or held hydrogen."}, "notes": ["The crystal is taken as perfectly ordered, and any mixing of its elements on one kind of site, as in a solid solution, would usually lower the conductivity, and greatly if their masses differ widely.", "The conductivity is a mean over directions, for the perfect lattice as it is at 0 K, whether or not that survives to this temperature.", "The force constants were fitted to the forces in 26 randomly displaced supercells, with Born charges found by perturbation theory with PBEsol+U, on the crystal as relaxed in that, with a U of 7 eV on Cu.", "The forces are those of the antiferromagnetic state that was calculated, at 0 K. Heat that the spins carry is left out, and so is their scattering of phonons. That scattering would lower the lattice's part, above all where the spins are disordered. In our test at 300 K, MnF₂, MnO and MnTe, and NiO and Fe₂O₃ with a U, came out at 0.7 to 1.4 times their measured conductivities, but Cr₂O₃ at 3.4 times.", "The strongest bonds set the cubic forces' share, which says little of a loosely held atom.", "The carriers' medians are weighted by the heat that each mode carries, and that of the free path needn't be the product of the other two. These medians follow whichever modes still carry the heat, so more scattering can raise them.", "Branches are counted from the lowest at each wavevector.", "The phonons' mesh has 245 wavevectors, and a listed mode's share of the heat is that of all its equivalent wavevectors together. The modes nearest Γ also stand for the longer waves that the mesh misses, so their shares, and those of the lowest frequencies, depend on the mesh.", "Tunnelling between branches is in the conductivity, and is left out of the shares of the heat and of the medians.", "An element's sites are numbered in the order in which the structure lists them.", "The heat capacity and the diffusivity too are the vibrations' alone.", "Wavevectors q are in the reciprocal axes of the conventional cell.", "The remaining notes are on the crystal's structure and ground state.", "r²SCAN can choose the wrong magnetic order, or give one to a crystal that really has none."], "caution": "The crystal's structure or ground state is in some doubt; see the notes after the results.", "values": {"conductivity_W_per_m_K": 7.1, "conductivity_by_axis_W_per_m_K": {"a": 7.6, "b": 7.6, "c": 6.0}, "isotopically_pure_conductivity_W_per_m_K": 7.1, "conductivity_in_100_nm_grains_W_per_m_K": 4.6, "conductivity_by_axis_within_one_100_nm_grain_W_per_m_K": {"a": 5.0, "b": 5.0, "c": 3.8}, "frequency_below_which_heat_is_carried_in_100_nm_grains_cm-1": {"50%": 90, "90%": 190}, "percent_of_heat_by_the_lowest_three_branches_in_100_nm_grains": 75, "lattice_thermal_diffusivity_mm2_per_s": 1.8, "isochoric_heat_capacity_MJ_per_m3_K": 3.88, "heat_carriers": {"median_free_path_nm": 48, "median_speed_km_per_s": 4.3, "median_lifetime_ps": 9.4, "percent_of_heat_capacity_that_carries_half_the_heat": 0.29}, "frequency_below_which_heat_is_carried_cm-1": {"50%": 72, "90%": 135}, "percent_of_heat_by_frequency_cm-1": {"0 to 50": 24, "50 to 75": 29, "75 to 100": 21, "100 to 125": 14, "125 to 150": 5, "150 to 175": 1, "175 to 200": 1, "200 to 225": 1, "over 225": 4}, "percent_of_heat_by_branch": {"1": 21, "2": 40, "3": 23, "4": 3, "5": 3, "6": 0, "7 to 84": 9}, "modes_that_carry_the_most_heat": [{"branch": 2, "at": "q = (1/7, 0, 0)", "equivalent_wavevectors": 4, "frequency_cm-1": 38, "speed_km_per_s": 4.4, "lifetime_ps": 61, "percent_of_heat": 9.0}, {"branch": 3, "at": "q = (1/7, 0, 0)", "equivalent_wavevectors": 4, "frequency_cm-1": 70, "speed_km_per_s": 8.1, "lifetime_ps": 16, "percent_of_heat": 8.0}, {"branch": 3, "at": "q = (1/7, 0, 1/5)", "equivalent_wavevectors": 8, "frequency_cm-1": 91, "speed_km_per_s": 7.6, "lifetime_ps": 8.9, "percent_of_heat": 6.5}, {"branch": 2, "at": "q = (1/7, 1/7, 1/5)", "equivalent_wavevectors": 8, "frequency_cm-1": 69, "speed_km_per_s": 4.6, "lifetime_ps": 20, "percent_of_heat": 4.9}, {"branch": 2, "at": "q = (0, 0, 1/5)", "equivalent_wavevectors": 2, "frequency_cm-1": 36, "speed_km_per_s": 4.3, "lifetime_ps": 71, "percent_of_heat": 4.7}, {"branch": 2, "at": "q = (1/7, 1/7, 0)", "equivalent_wavevectors": 4, "frequency_cm-1": 60, "speed_km_per_s": 4.8, "lifetime_ps": 28, "percent_of_heat": 4.2}, {"branch": 1, "at": "q = (0, 0, 1/5)", "equivalent_wavevectors": 2, "frequency_cm-1": 34, "speed_km_per_s": 4.5, "lifetime_ps": 58, "percent_of_heat": 4.0}, {"branch": 1, "at": "q = (1/7, 1/7, 0)", "equivalent_wavevectors": 4, "frequency_cm-1": 53, "speed_km_per_s": 4.3, "lifetime_ps": 28, "percent_of_heat": 3.3}], "heat_capacity_weighted_anharmonic_linewidth_percent_of_frequency": 3.5, "cubic_forces_at_classical_thermal_displacements_percent_of_harmonic": 21, "four_phonon_percent_of_heat_carrying_phonons_scattering": 7, "tunnelling_percent_of_conductivity": 13}, "structure": {"cell": {"a": 5.679, "c": 8.469}, "sites": [["Cu", "4a", 0, 0.2426, 0], ["Ga", "4c", 0.256, 0.256, 0.375], ["Al", "4b", 0.5, 0.2455, 0], ["O", "8d", 0.0217, 0.2653, 0.7357], ["O", "8d", 0.2646, 0.4823, 0.985]], "relaxed_in": "r²SCAN", "starting_structure": "a calculated one from the Open Quantum Materials Database"}, "ground_state": {"method": "r²SCAN", "program": "dft", "energy_above_hull_meV_per_atom": 30, "magnetic_order": "antiferromagnetic"}, "notes_on_the_results": {"notes": ["The conductivity would be 7% higher without four-phonon scattering, and unchanged in the relaxation-time approximation.", "Our own correction for the longest sound waves, which phono3py's mesh samples poorly, gives 18% of the conductivity.", "The grains' walls are taken to scatter every phonon. The conductivity in grains includes 0.92 W/(m K) of tunnelling, which was calculated again with the walls' scattering added to the modes' widths. The values by axis within one grain include tunnelling.", "Tunnelling isn't calculated again for the mean values without four-phonon scattering and with one isotope of each element, but is held at 0.92 W/(m K).", "By the fitted force constants, the lowest optical mode at Γ is 129 cm⁻¹, moving the atoms mostly perpendicular to c, with 43% of its kinetic energy on Cu, 39% on Ga and 14% on O; and the lowest mode of the waves that double the cell, at Z, is 83 cm⁻¹, moving the atoms mostly perpendicular to c, with 33% of its kinetic energy on Ga, 31% on Cu, 26% on O (15% on O1 and 11% on O2) and 11% on Al. A mode can be low because its atoms are heavy, so these shares needn't show which atom is held most loosely.", "A separate calculation of its harmonic spectrum, by frozen waves, found no imaginary mode at its own wavevectors.", "The remaining notes are on the crystal's structure and ground state.", "Without a U, the gap in r²SCAN of a compound with moments on an open d shell can be several times too narrow."]}, "run_times": {"this_property": ["Drawing of randomly displaced supercells: 5 s on 4 vCPUs (AMD EPYC).", "r²SCAN single point, 30 runs (spin-polarised): from 38 s (224 atoms, 2 k-points) to 7.0 min (280 atoms, 2×2×2 k-mesh) on 16 vCPUs (AMD EPYC), summing to 72 min.", "PBEsol+U single point, 2 runs (56 atoms, 3×3×3 k-mesh, spin-polarised): 27 to 39 s each on 4 vCPUs (AMD EPYC).", "PBEsol+U single point (56 atoms, 5×5×5 k-mesh, spin-polarised): 33 s on 16 vCPUs (AMD EPYC).", "PBEsol+U search for the lowest filling of the orbitals (56 atoms, 4 k-points, spin-polarised, light settings): 2.5 min on 4 vCPUs (AMD EPYC).", "PBEsol+U relaxation (56 atoms, 3×3×3 k-mesh, spin-polarised, 6 steps): 26 s on 16 vCPUs (AMD EPYC).", "PBEsol+U single point with band energies, 2 runs (56 atoms, 5×5×5 k-mesh, spin-polarised): 87 s (bands at 43 k-points) and 94 s (bands at 52 k-points) on 16 vCPUs (AMD EPYC).", "PBEsol+U DFPT permittivity and Born charges with their ground state (56 atoms, 36 k-points, further k-points of its own for the field's response, spin-polarised): 1.9 min on 16 vCPUs (AMD EPYC).", "phono3py and FourPhonon, phonon Boltzmann transport with three-phonon scattering and randomly sampled four-phonon processes, after a fit of force constants to given forces (28 atoms, 245 three-phonon q-points): 5.3 min on 16 vCPUs (AMD EPYC).", "Together these used 23 vCPU-hours."]}}